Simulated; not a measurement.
{"formula": "NaBaBi", "space_group": "P-62m", "property": "dielectric response", "method": {"name": "r²SCAN perturbation theory for the field, and r²SCAN+rVV10 finite displacements for the vibrations, at 0 K", "program": "dft", "known_error": "In our tests against measurements, in r²SCAN, electronic permittivities of main-group and closed-shell compounds were typically 4% too high (65 crystals), and static ones under 20 were 4% off (85, mostly measured at room temperature)."}, "notes": ["In our tests on crystals that have gaps under 1.5 eV and no Pb or Bi, the electronic permittivity was up to 40% off.", "The indices and the reflectance, at normal incidence, hold well below the gap and above the vibrations, and the polarisability is by Clausius and Mossotti's relation. A single permittivity is a mean over directions, and the single index and the reflectance follow from the mean electronic permittivity. The principal indices are listed lowest first, and the birefringence is their spread.", "Tensors have x along a and y in the plane of a and b, and a Born tensor is that of the atom at its site's listed position, with a row for each direction of the field. An element's sites are numbered in the structure's order.", "The listed frequencies are harmonic, at Γ and transverse, with each degenerate set given once. Stability away from Γ wasn't calculated.", "The static permittivity is for a cell that keeps its shape, so it leaves out any part from a piezoelectric strain.", "The remaining notes are on the crystal's structure and ground state.", "The ground state's two gaps alone don't show whether spin–orbit coupling has inverted the bands.", "Without spin–orbit coupling, the gap in r²SCAN+rVV10 of a compound of Pb, Bi or Po can be far wider than the real one, as it is in PbTe and Bi₂Te₃.", "With spin–orbit coupling a gap in r²SCAN+rVV10 is usually too narrow, unless the bands are inverted, so it needn't be nearer the real one than the gap without."], "caution": "Some of these results are doubtful; see the notes after them.", "structure": {"cell": {"a": 8.6, "c": 5.125}, "sites": [["Na", "3f", 0.2404, 0, 0], ["Ba", "3g", 0.5811, 0, 0.5], ["Bi", "1b", 0, 0, 0.5], ["Bi", "2c", "1/3", "2/3", 0]], "relaxed_in": "r²SCAN+rVV10", "starting_structure": "a measured one from the Crystallography Open Database"}, "values": {"static_permittivity": 16.9, "electronic_permittivity": 9.52, "ionic_permittivity": 7.34, "refractive_index": 3.09, "principal_refractive_indices": [3.071, 3.071, 3.115], "birefringence": 0.043, "reflectance_below_the_gap": 0.261, "electronic_polarisability_Å3_per_formula_unit": 19.3, "static_permittivity_tensor": [[16.8, 0, 0], [0, 16.8, 0], [0, 0, 17.1]], "electronic_permittivity_tensor": [[9.43, 0, 0], [0, 9.43, 0], [0, 0, 9.7]], "born_charges_e": [{"site": "Na", "mean": 1.0, "tensor": [[1.17, 0, 0], [0, 0.93, 0], [0, 0, 0.89]]}, {"site": "Ba", "mean": 2.29, "tensor": [[1.98, 0, 0], [0, 2.36, 0], [0, 0, 2.52]]}, {"site": "Bi1", "mean": -3.09, "tensor": [[-3.39, 0, 0], [0, -3.39, 0], [0, 0, -2.48]]}, {"site": "Bi2", "mean": -3.38, "tensor": [[-3.13, 0.16, 0], [-0.16, -3.13, 0], [0, 0, -3.89]]}], "infrared_active_frequencies_cm-1": [56, 59, 70, 78, 84, 86, 133, 146, 153], "permittivity_that_each_adds": [0.02, 0.01, 0.6, 3.34, 0.01, 2.29, 0.9, 0.02, 0.16], "other_optical_frequencies_cm-1": [63, 66, 68, 92, 134, 143, 173], "highest_polar_longitudinal_frequency_cm-1": 159}, "ground_state": {"method": "r²SCAN+rVV10", "program": "dft", "energy_above_hull_meV_per_atom": 0, "magnetic_order": "none"}, "notes_on_the_results": {"notes": ["The least direct gap is only 0.88 eV in r²SCAN+rVV10, whose gaps are usually too narrow, and spin–orbit coupling is left out, so the electronic permittivity and the figures that follow from it may be far off.", "Of the 7.34 that the ions add to the mean permittivity, 3.34 comes from the vibration at 78 cm⁻¹ (kinetic energy 53% Ba and 47% Bi), 2.29 from that at 86 cm⁻¹ (56% Ba and 43% Bi) and 0.90 from that at 133 cm⁻¹ (90% Na). The lowest vibration that adds 0.1 or more is at 70 cm⁻¹ (91% Bi), and adds 0.60. The polar vibrations' mean frequency, weighted by what each adds and taken over inverse squares, is 84 cm⁻¹.", "The lowest optical vibration's kinetic energy is 94% Bi, and the highest one's 97% Na.", "Spin–orbit coupling may invert the bands, and these values, which leave it out, could then be far off."]}, "run_times": {"this_property": ["r²SCAN+rVV10 finite-difference Γ-point phonons with their ground state (9 atoms, 96 k-points): 6 s on one H100 GPU.", "r²SCAN DFPT permittivity and Born charges with their ground state (9 atoms, 96 k-points, further k-points of its own for the field's response): 31 s on 16 vCPUs (AMD EPYC).", "Together these used 8.3 vCPU-minutes and 6 s of an H100."]}}